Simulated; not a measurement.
{"formula": "CsAgFe2I8", "space_group": "P-3", "property": "relaxed structure and formation energy", "method": {"name": "r²SCAN+U+rVV10 (U = 2.5 eV on Fe)", "program": "our DFT code", "known_error": "On oxides and halides with a U in our tests, it missed measured formation enthalpies by 0.03 eV per atom and volumes by 2% on average. Its competing phases and elements may have used any of our builds. Put on one zero, their energies agreed within 0.13 meV per atom in nine of ten, but about one magnetic run in fifty ended in another state."}, "notes": ["A learned potential took the relaxation's first steps, and DFT finished it. No distortion of lower symmetry was looked for, except any that an order of spins or orbitals brings, so the crystal may be unstable against one.", "The values with spin–orbit coupling rest on a further run, with no atom moved and the spins started along c. All the others leave it out. In our tests on six compounds, our DFT code and VASP differed by 0.01 eV per atom on average in the coupling's effect on the formation energy.", "The hull is built from a list of measured and predicted phases of these elements, in the same method. Most of those were relaxed by a learned potential and then loosely by DFT, which in a few left the potential's cell as it was.", "The energies of the metals with a U, and of O₂, F₂ and Cl₂, each have a shift that is fitted to measured formation enthalpies.", "A label such as I1 counts that element's sites, in the structure's order.", "The formation energy is relative to bcc Cs, fcc Ag, Fe's fitted energy and solid I₂.", "Our list of phases has no other structure of this formula, so none was compared.", "Its gap is called direct or indirect in the zone of the magnetic cell, which is twice as large as the crystal's primitive cell and folds its bands.", "In our tests on five chlorides and bromides, the gap in r²SCAN with a U was up to 1.5 eV too narrow.", "With spin–orbit coupling a gap in r²SCAN+U+rVV10 is usually too narrow, so it needn't be nearer the real one than the gap without.", "r²SCAN+U+rVV10 can choose the wrong magnetic order, or give one to a crystal that really has none."], "caution": "Some of these results are doubtful; see the notes after them.", "values": {"formation_energy_eV_per_atom": -0.54, "energy_above_hull_meV_per_atom": 38, "band_gap_eV": 1.21, "gap_is_direct": true, "least_direct_gap_eV": 1.21, "density_g_per_cm3": 4.87, "volume_Å3_per_atom": 38.87, "magnetic_order": "antiferromagnetic", "kind_of_order_is_decided_in_this_method": true, "net_moment_μB_per_formula_unit": 0.0, "formation_energy_with_spin_orbit_eV_per_atom": -0.53, "band_gap_with_spin_orbit_eV": 1.1, "dimensions_of_bonding": 3, "is_polar": false, "nearest_neighbours_Å": {"Fe–I": 2.55, "Ag–I": 3.0, "Cs–I": 4.15}, "neighbours": {"Cs": "12 I (6 at 4.15 and 6 at 4.18 Å) [CsI₁₂ cuboctahedron]", "Ag": "6 I at 3.00 Å [AgI₆ octahedron]", "Fe": "4 I (1 at 2.55 and 3 at 2.56 Å) [FeI₄ tetrahedron]", "I1": "1 Fe at 2.55 Å and 3 Cs at 4.18 Å", "I2": "1 Fe at 2.56 Å, 1 Ag at 3.00 Å (Fe–I–Ag 123°) and 1 Cs at 4.15 Å"}, "lowest_mixture_of_other_formulas": [{"formula": "FeI2", "space_group": "C2/m", "share_of_atoms": 0.5, "formation_energy_eV_per_atom": -0.431, "structure_is_from": "the Materials Project"}, {"formula": "CsI3", "space_group": "Pnma", "share_of_atoms": 0.333, "formation_energy_eV_per_atom": -0.954, "structure_is_from": "the Materials Project"}, {"formula": "AgI", "space_group": "P6_3mc", "share_of_atoms": 0.167, "formation_energy_eV_per_atom": -0.269, "structure_is_from": "the Materials Project"}], "energy_above_that_mixture_meV_per_atom": 38}, "structure": {"cell": {"a": 7.237, "c": 10.283}, "sites": [["Cs", "1a", 0, 0, 0], ["Ag", "1b", 0, 0, 0.5], ["Fe", "2d", "1/3", "2/3", 0.2524], ["I", "2d", "1/3", "2/3", 0.004], ["I", "6g", -0.0064, 0.3308, 0.3277]], "relaxed_in": "r²SCAN+U+rVV10 (U = 2.5 eV on Fe)", "before_relaxation": {"source": "a calculated one from the Alexandria database", "space_group": "P-3", "cell": {"a": 7.434, "c": 10.648}, "sites": [["Cs", "1a", 0, 0, 0], ["Ag", "1b", 0, 0, 0.5], ["Fe", "2d", "1/3", "2/3", 0.2549], ["I", "2d", "1/3", "2/3", 0.015], ["I", "6g", 0.0087, 0.335, 0.3298]]}}, "notes_on_the_results": {"notes": ["Through its 6 I, Ag shares corners with 6 Fe. Through its 4 I, Fe shares corners with 3 Ag. That count leaves out Cs.", "In its magnetic order, a distortion shifts atoms by up to 0.01 Å, which is averaged out in the structure that is given.", "Occupations of the d shells' natural orbitals, out of 1 for each spin, with U = 2.5 eV on Fe: Fe, majority 1.00 × 5 and minority 0.34, 0.31, 0.30, 0.11 × 2.", "Its band edges weren't searched for again with spin–orbit coupling, so its gap with that may be too wide."]}, "run_times": {"relaxation_and_ground_state": ["The learned potential PET-OMat, first guess at the structure, which DFT may not use (12 atoms): 8 s on 4 vCPUs (AMD EPYC).", "Our DFT code, r²SCAN+U+rVV10 single point, 5 runs (12 atoms, spin-polarised): from 23 s (18 k-points) to 36 s (24 k-points) on 4 vCPUs (Intel Xeon), summing to 2.3 min.", "Our DFT code, r²SCAN+U+rVV10 single point, 6 runs (24 atoms, 12 k-points, spin-polarised, light settings): 19 to 37 s each on 16 vCPUs (Intel Xeon), summing to 2.6 min.", "Our DFT code, r²SCAN+U+rVV10 relaxation, 4 runs (spin-polarised): from 21 s (12 atoms, 18 k-points, 7 steps) to 3.9 min (24 atoms, 72 k-points, 4 steps) on 16 vCPUs (Intel Xeon), summing to 5.0 min.", "Our DFT code, r²SCAN+U+rVV10 single point (12 atoms, 24 k-points, light settings): 49 s on 4 vCPUs (Intel Xeon).", "Our DFT code, r²SCAN+U+rVV10 single point with band energies, 3 runs (24 atoms, spin-polarised): from 29 s (8 k-points, bands at 11 k-points) to 5.0 min (72 k-points, bands at 61 k-points) on 16 vCPUs (Intel Xeon), summing to 8.2 min.", "Our DFT code, r²SCAN+U+rVV10+SOC single point with band energies (24 atoms, 8 k-points, bands at 11 k-points): 96 s on 16 vCPUs (Intel Xeon).", "Together these used 4.9 vCPU-hours."]}}